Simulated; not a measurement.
{"formula": "C18H8B2N4O4", "space_group": "P-1", "property": "band gap", "method": {"name": "HSE06, without phonons or spin–orbit coupling, but for the values that name the coupling", "program": "dft", "known_error": ""}, "notes": ["Coordinates of k are in the reciprocal axes of the conventional cell."], "structure": {"cell": {"a": 5.755, "b": 5.941, "c": 12.451, "alpha": 100.1, "beta": 95.9, "gamma": 107.95}, "sites": [["C", "2i", 0.0434, 0.2751, 0.0818], ["C", "2i", 0.068, 0.6036, 0.985], ["C", "2i", 0.1336, 0.3905, 0.7473], ["C", "2i", 0.1292, 0.6951, 0.6497], ["C", "2i", 0.1246, 0.4181, 0.3867], ["C", "2i", 0.1216, 0.7234, 0.2895], ["C", "2i", 0.2652, 0.604, 0.7172], ["C", "2i", 0.257, 0.6292, 0.3579], ["C", "2i", 0.3246, 0.7105, 0.027], ["H", "2i", 0.232, 0.3072, 0.798], ["H", "2i", 0.2153, 0.8896, 0.2646], ["H", "2i", 0.4628, 0.6911, 0.7445], ["H", "2i", 0.4529, 0.7179, 0.3882], ["B", "2i", -0.0007, 0.1007, 0.4607], ["O", "2i", 0.2095, 0.8945, 0.6049], ["O", "2i", 0.2075, 0.2913, 0.4547], ["N", "2i", 0.1323, 0.1695, 0.1332], ["N", "2i", 0.467, 0.2044, 0.9365]], "relaxed_in": "r²SCAN+rVV10", "starting_structure": "a measured one from the Crystallography Open Database"}, "values": {"band_gap_eV": 1.08, "gap_type": "indirect", "valence_top_at": "zone-boundary point k = (0, 0, 0.5)", "conduction_bottom_at": "zone-boundary point k = (0.5, −0.5, 0)", "least_direct_gap_eV": 1.44, "least_direct_gap_at": "zone-boundary point k = (0.5, −0.5, 0)", "band_gap_with_spin_orbit_eV": 1.08}, "ground_state": {"method": "r²SCAN+rVV10", "program": "dft", "energy_above_hull_meV_per_atom": 457, "band_gap_eV": 0.54, "magnetic_order": "none"}, "notes_on_the_results": {"notes": ["Spin–orbit coupling doesn't change the gap in r²SCAN on this structure, and so is taken not to change HSE06's.", "The remaining notes are on the crystal's structure and ground state.", "Its volume ends 6% smaller than in the measured structure from which it began. The calculation leaves out thermal and zero-point expansion."]}, "run_times": {"this_property": ["HSE06 single point with band energies (36 atoms, 50 k-points, bands at 9 k-points): 37 s on 32 vCPUs (Intel Xeon).", "r²SCAN single point, 2 runs (36 atoms): 5 s (30 k-points) and 14 s (120 k-points) on 16 vCPUs (AMD EPYC).", "r²SCAN single point with band energies, 2 runs (36 atoms, 72 k-points): 15 s (bands at 66 k-points) and 27 s (bands at 193 k-points) on 16 vCPUs.", "r²SCAN+SOC single point with band energies (36 atoms, 40 k-points, with a search for the band edges over many further k-points): 34 s on 16 vCPUs (Intel Xeon).", "Together these used 45 vCPU-minutes.", "Of these, the runs added for a study of the band edges with spin–orbit coupling (methods run: r²SCAN, r²SCAN+SOC) used 25 vCPU-minutes.", "A calculation may also rest on runs that weren't added for it."]}}